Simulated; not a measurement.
{"formula": "Rb2YbBr4", "space_group": "I4/mmm", "property": "band gap", "method": {"name": "HSE06, without phonons or spin–orbit coupling, but for the values that name the coupling", "program": "dft", "known_error": "In our tests on two compounds of divalent ytterbium, HSE06's gap without spin–orbit coupling was 0.3 and 0.85 eV narrower than the measured one."}, "notes": ["The change that spin–orbit coupling makes to the gap is from HSE06 made self-consistent with it.", "HSE06 puts ytterbium's filled 4f levels too high, so a gap that starts from them is too narrow, and far too narrow with the coupling.", "The remaining notes are on the crystal's structure and ground state.", "r²SCAN binds trivalent Yb too weakly, by about 0.6 eV for each Yb atom beyond its usual error, and divalent YbCl₂ by 0.4, in our tests against measurement.", "r²SCAN puts ytterbium's filled 4f states too high, so the real gap may be much wider than r²SCAN's.", "The ground state's two gaps alone don't show whether spin–orbit coupling has inverted the bands."], "structure": {"cell": {"a": 5.573, "c": 17.145}, "sites": [["Rb", "4e", 0, 0, 0.3609], ["Yb", "2a", 0, 0, 0], ["Br", "4c", 0, 0.5, 0], ["Br", "4e", 0, 0, 0.1664]], "relaxed_in": "r²SCAN+rVV10", "starting_structure": "a calculated one from the Alexandria database"}, "values": {"band_gap_eV": 2.66, "gap_type": "direct", "valence_top_at": "Γ", "conduction_bottom_at": "Γ", "least_direct_gap_eV": 2.66, "band_gap_with_spin_orbit_eV": 2.04, "least_direct_gap_with_spin_orbit_eV": 2.04}, "ground_state": {"method": "r²SCAN+rVV10", "program": "dft", "energy_above_hull_meV_per_atom": 39, "band_gap_eV": 0.52, "band_gap_with_spin_orbit_eV": 0.07, "magnetic_order": "none"}, "run_times": {"this_property": ["HSE06 single point with band energies, 2 runs (7 atoms): 54 s (32 k-points, bands at 2 k-points) and 74 s (75 k-points, bands at 4 k-points) on 16 vCPUs (Intel Xeon).", "HSE06+SOC single point (7 atoms, 75 k-points): 2.1 min on 16 vCPUs (AMD EPYC).", "Together these used 68 vCPU-minutes."]}}